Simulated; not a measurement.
{"material": "amorphous SiO₂/largely crystalline HfO₂ with an oxide layer of 75% Cs and 25% Pb", "family": "dipole layers between amorphous silica and largely crystalline hafnia", "design": {"dopant": "Cs", "codopant": "Pb", "share": 25}, "added_cations_1e14_per_cm2": {"Cs": 5.44, "Pb": 1.81}, "method": "Learned potentials made this structure. NEP89 quenched the two films, and PET-MAD relaxed them, and then, with every mass set to 25 u, melted the middle of the stack at 5000 K, held it at 3200 K for 4.5 ps, cooled it to 1400 K in 9 ps and then to 100 K, and relaxed it. r²SCAN at 500 eV (PAW, Γ point, dipole correction) then relaxed it for up to 12 steps, towards 0.12 eV/Å. Atoms tagged 0 stayed where the potentials put them, and those tagged 2 moved as one body. The undoped stacks' and crystalline oxides' values were calculated beforehand in the DFT code, with the same PAW files. A threshold shift is the vacuum step of a blank, which is the same stack with a layer of HfO₂, less this stack's.", "check_against_measurements": "This method missed its check: for six elements, differences between mean shifts were 0.32 V off, where 0.25 was allowed and predicting no change gives 0.44. That supports a large change's direction, and not its size. The other quantities are unchecked. No measured shift was compared for Cs. No measured shift was compared for Pb.", "limits": "There is no silicon channel, gate metal or fixed charge, and the layer was put at the interface by hand. The potentials have no explicit long-range electrostatics. PET-MAD's energies favour large dipoles more than r²SCAN's do, so it probably exaggerates differences between layers. The slab's free faces can set its gap. The melt's height is fixed by an assumed volume for each oxide, which the added thickness mostly repeats.", "note": "This is one small glass. Its step scatters from glass to glass by 0.6 to 1.2 V, depending on the layer, so only the mean of many is a prediction. A state's shares are as the DFT code divides it among the atoms, and another division would give other shares.", "zero_of_the_shifts": "The blank only adds HfO₂ to HfO₂, which should shift nothing, yet its vacuum step lies 0.26 ± 0.05 V from that of the stack with no layer, for an unknown cause. So the zero of these shifts is unsure by about that much, and those from the blank were mostly more negative than the measured ones.", "threshold_shift_of_all_cells_V": {"mean": -2.036, "standard_error": 0.105, "cells": 127, "mean_from_the_stack_with_no_layer": -1.767}, "r2SCAN": {"vacuum_step_hafnia_less_silica_eV": 0.912, "slab_gap_eV": 1.36, "highest_filled_state_shares": {"Si": 0.0, "O": 0.75, "Hf": 0.05, "Cs": 0.01, "Pb": 0.19}, "lowest_empty_state_shares": {"Si": 0.02, "O": 0.29, "Hf": 0.0, "Cs": 0.05, "Pb": 0.65}, "threshold_shift_V": -3.314, "largest_force_left_eV_per_angstrom": 0.105, "dopants": {"Cs": {"effective_coordination_number": 4.83, "oxygen_bond_angstrom": 3.034, "share_of_its_oxygens_on_Si": 0.3, "share_of_its_oxygens_on_Hf": 0.74}, "Pb": {"effective_coordination_number": 2.79, "oxygen_bond_angstrom": 2.26, "share_of_its_oxygens_on_Si": 0.33, "share_of_its_oxygens_on_Hf": 0.67}}, "Si_O_Si_bridges": 46, "oxygens_on_one_Si": 4, "O_O_bonds": 0}, "structure_from_the_learned_potentials": {"cell_angstrom": [10.5, 10.5, 30.0], "elements": "Si O O O O O Si Si Si O O Si O O O O Si O Si O O Si Si O O O Si O O Si O O Si Si O Si O Si O O Si Si Si O O O O O Si O O O O O O O O O Si O O O Si O Si O Si O O O Si O Hf Hf Hf O O O O O O O O O O O O Hf Hf Hf O O Hf Hf Hf O Hf Hf O Hf Hf O O O O O Hf O O O Hf Hf O Hf O O O Hf O Hf O O O O O O O O Hf O O O O O O Hf Hf Hf O Hf O O O O O Cs Cs Pb O Cs Pb Cs O O Cs Cs O", "tags": "1110001011101001010110000001010001111000110010010101001010110110100101012222112221122111111211222121212111221111211122122111122222122121222111221111111111111", "positions_angstrom": [[9.137, 5.949, 10.92], [8.905, 5.018, 9.648], [5.14, 0.784, 10.194], [1.648, 9.165, 5.442], [3.771, 7.743, 5.065], [7.476, 1.032, 5.706], [2.49, 2.497, 12.172], [8.667, 5.42, 8.119], [6.588, 6.117, 12.045], [2.396, 1.092, 11.298], [5.568, 5.16, 12.808], [5.131, 8.196, 5.852], [0.517, 0.019, 12.7], [7.151, 5.95, 7.999], [3.136, 3.356, 7.008], [8.787, 7.523, 10.581], [9.757, 3.975, 6.096], [8.134, 5.508, 12.146], [4.71, 3.02, 6.98], [3.986, 2.933, 12.5], [1.75, 4.49, 9.122], [0.182, 9.459, 6.059], [2.316, 7.725, 5.761], [6.136, 0.165, 7.728], [9.752, 8.157, 5.721], [8.655, 4.036, 7.285], [6.038, 0.501, 6.168], [1.749, 8.928, 10.98], [9.465, 2.635, 5.291], [1.551, 5.045, 10.636], [4.958, 1.707, 6.042], [1.26, 6.576, 5.342], [10.224, 6.617, 5.906], [2.969, 7.819, 11.041], [2.565, 6.228, 11.066], [5.857, 2.295, 9.869], [6.322, 2.745, 13.759], [5.891, 5.716, 7.01], [1.317, 1.88, 8.309], [0.708, 3.971, 6.813], [6.409, 0.148, 9.296], [5.537, 3.466, 12.635], [0.189, 0.71, 8.468], [9.818, 6.382, 7.478], [6.863, 7.761, 12.419], [0.458, 9.828, 7.634], [9.933, 0.17, 5.343], [7.29, 1.519, 9.565], [9.016, 1.282, 6.059], [1.698, 3.727, 11.54], [6.062, 6.858, 5.836], [0.131, 0.339, 10.05], [9.345, 1.273, 7.68], [4.539, 5.926, 7.901], [3.756, 7.92, 9.651], [2.402, 7.455, 7.371], [0.859, 0.592, 15.403], [9.585, 5.311, 5.168], [1.187, 10.434, 11.215], [6.002, 3.359, 11.042], [4.741, 8.423, 7.422], [3.894, 8.144, 12.291], [1.432, 0.617, 13.942], [5.104, 2.772, 8.524], [7.216, 7.934, 10.766], [5.697, 9.625, 5.345], [1.774, 3.389, 7.879], [0.188, 5.738, 11.232], [5.662, 4.224, 6.41], [6.335, 6.559, 10.476], [3.788, 7.325, 8.178], [6.878, 9.271, 9.984], [4.366, 4.402, 24.495], [7.866, 9.654, 24.514], [6.115, 1.737, 23.399], [7.866, 0.622, 23.121], [3.255, 7.898, 16.248], [9.96, 9.545, 20.0], [6.117, 8.36, 24.883], [4.367, 3.149, 22.911], [7.869, 8.404, 22.928], [8.907, 7.227, 17.849], [1.097, 5.717, 16.924], [6.113, 5.549, 24.928], [6.112, 0.303, 24.935], [0.985, 1.653, 19.258], [4.671, 10.358, 19.898], [2.286, 9.664, 16.209], [4.135, 8.741, 20.857], [4.19, 5.79, 20.245], [5.59, 7.111, 21.183], [4.366, 0.621, 23.113], [9.888, 5.376, 18.084], [1.151, 3.159, 20.738], [4.365, 9.656, 24.51], [0.865, 0.623, 23.114], [0.865, 4.403, 24.501], [7.729, 3.315, 20.679], [4.368, 8.401, 22.927], [4.42, 2.751, 20.764], [7.864, 4.401, 24.499], [0.528, 4.311, 19.344], [2.616, 0.306, 24.931], [7.974, 2.093, 19.162], [9.175, 0.003, 17.644], [2.318, 9.638, 20.668], [2.617, 6.992, 23.408], [9.612, 3.11, 24.874], [9.644, 2.24, 21.17], [8.968, 4.408, 16.74], [2.88, 0.528, 19.113], [0.841, 8.217, 20.796], [9.619, 8.362, 24.884], [10.204, 8.784, 17.776], [3.837, 2.312, 18.951], [1.522, 9.785, 18.069], [7.866, 5.877, 23.115], [9.615, 1.74, 23.403], [3.944, 7.67, 19.176], [9.617, 6.993, 23.409], [2.617, 5.55, 24.929], [3.748, 5.335, 18.306], [2.671, 7.093, 21.306], [9.781, 7.052, 21.338], [2.651, 1.766, 21.28], [2.617, 3.11, 24.866], [0.861, 3.15, 22.917], [9.617, 0.305, 24.935], [2.616, 1.739, 23.397], [7.865, 3.15, 22.914], [0.526, 8.498, 16.043], [9.615, 5.55, 24.929], [0.867, 5.874, 23.115], [0.932, 7.363, 18.962], [0.866, 8.4, 22.927], [9.62, 0.933, 19.375], [0.866, 9.657, 24.51], [6.116, 6.992, 23.407], [6.114, 3.108, 24.868], [2.547, 6.803, 17.754], [8.367, 4.986, 19.753], [2.948, 4.31, 20.859], [4.367, 5.875, 23.11], [2.616, 8.362, 24.881], [1.735, 2.183, 13.565], [1.331, 6.531, 14.142], [7.544, 6.434, 15.44], [4.704, 10.052, 12.881], [5.68, 4.346, 20.32], [6.159, 9.628, 17.629], [7.873, 7.198, 20.194], [5.95, 3.459, 17.304], [6.205, 1.98, 21.312], [3.586, 0.334, 17.15], [8.76, 1.934, 15.244], [2.094, 3.109, 16.698], [2.817, 10.241, 14.072]]}, "structure_after_r2SCAN": {"cell_angstrom": [10.5, 10.5, 30.0], "elements": "Si O O O O O Si Si Si O O Si O O O O Si O Si O O Si Si O O O Si O O Si O O Si Si O Si O Si O O Si Si Si O O O O O Si O O O O O O O O O Si O O O Si O Si O Si O O O Si O Hf Hf Hf O O O O O O O O O O O O Hf Hf Hf O O Hf Hf Hf O Hf Hf O Hf Hf O O O O O Hf O O O Hf Hf O Hf O O O Hf O Hf O O O O O O O O Hf O O O O O O Hf Hf Hf O Hf O O O O O Cs Cs Pb O Cs Pb Cs O O Cs Cs O", "tags": "1110001011101001010110000001010001111000110010010101001010110110100101012222112221122111111211222121212111221111211122122111122222122121222111221111111111111", "positions_angstrom": [[9.052, 5.83, 10.977], [8.886, 4.985, 9.631], [5.004, 0.676, 10.095], [1.648, 9.165, 5.442], [3.771, 7.743, 5.065], [7.476, 1.032, 5.706], [2.393, 2.338, 12.398], [8.667, 5.42, 8.119], [6.448, 6.039, 12.037], [2.353, 0.958, 11.468], [5.381, 5.107, 12.767], [5.131, 8.196, 5.852], [0.31, -0.107, 12.662], [7.151, 5.95, 7.999], [3.136, 3.356, 7.008], [8.726, 7.417, 10.65], [9.757, 3.975, 6.096], [7.976, 5.367, 12.121], [4.71, 3.02, 6.98], [3.875, 2.762, 12.832], [1.699, 4.392, 9.197], [0.182, 9.459, 6.059], [2.316, 7.725, 5.761], [6.136, 0.165, 7.728], [9.752, 8.157, 5.721], [8.655, 4.036, 7.285], [6.038, 0.501, 6.168], [1.672, 8.862, 10.96], [9.465, 2.635, 5.291], [1.489, 4.904, 10.743], [4.958, 1.707, 6.042], [1.26, 6.576, 5.342], [10.224, 6.617, 5.906], [2.873, 7.739, 11.061], [2.428, 6.166, 11.082], [5.722, 2.191, 9.9], [6.346, 2.812, 13.794], [5.891, 5.716, 7.01], [1.317, 1.88, 8.309], [0.708, 3.971, 6.813], [6.344, 0.077, 9.315], [5.399, 3.398, 12.724], [0.189, 0.71, 8.468], [9.818, 6.382, 7.478], [6.755, 7.67, 12.422], [0.458, 9.828, 7.634], [9.933, 0.17, 5.343], [7.191, 1.453, 9.67], [9.016, 1.282, 6.059], [1.733, 3.602, 11.657], [6.062, 6.858, 5.836], [0.138, 0.333, 10.037], [9.345, 1.273, 7.68], [4.539, 5.926, 7.901], [3.69, 7.839, 9.672], [2.402, 7.455, 7.371], [0.256, 0.281, 15.387], [9.585, 5.311, 5.168], [1.109, 10.355, 11.254], [5.691, 3.222, 11.097], [4.741, 8.423, 7.422], [3.787, 8.052, 12.319], [1.084, 0.373, 14.052], [5.104, 2.772, 8.524], [7.147, 7.857, 10.794], [5.697, 9.625, 5.345], [1.774, 3.389, 7.879], [0.077, 5.5, 11.346], [5.662, 4.224, 6.41], [6.253, 6.496, 10.457], [3.788, 7.325, 8.178], [6.859, 9.188, 9.957], [3.329, 3.859, 24.952], [6.829, 9.112, 24.971], [5.079, 1.195, 23.856], [6.829, 0.08, 23.578], [2.207, 7.462, 16.59], [8.956, 9.012, 20.396], [5.08, 7.817, 25.34], [3.33, 2.606, 23.368], [6.833, 7.861, 23.385], [7.914, 6.731, 18.22], [0.086, 5.361, 17.307], [5.077, 5.006, 25.385], [5.076, -0.239, 25.392], [-0.038, 1.1, 19.684], [3.633, 9.836, 20.333], [1.263, 9.233, 16.544], [3.098, 8.238, 21.329], [3.136, 5.277, 20.69], [4.56, 6.584, 21.628], [3.329, 0.079, 23.57], [8.922, 4.892, 18.602], [0.139, 2.62, 21.204], [3.328, 9.113, 24.967], [-0.172, 0.08, 23.571], [-0.171, 3.861, 24.958], [6.697, 2.778, 21.151], [3.331, 7.859, 23.384], [3.396, 2.237, 21.216], [6.827, 3.859, 24.956], [-0.426, 3.788, 19.787], [1.579, -0.237, 25.388], [6.935, 1.568, 19.621], [8.226, -0.467, 18.075], [1.275, 9.113, 21.073], [1.58, 6.449, 23.865], [8.575, 2.567, 25.331], [8.617, 1.728, 21.605], [8.121, 3.836, 17.255], [1.865, 0.004, 19.534], [-0.191, 7.678, 21.257], [8.582, 7.82, 25.341], [9.2, 8.284, 18.168], [2.831, 1.786, 19.394], [0.611, 9.116, 18.428], [6.83, 5.335, 23.572], [8.578, 1.198, 23.86], [2.933, 7.186, 19.628], [8.58, 6.45, 23.866], [1.581, 5.008, 25.386], [2.651, 4.88, 18.735], [1.637, 6.573, 21.745], [8.735, 6.525, 21.779], [1.621, 1.24, 21.715], [1.58, 2.568, 25.323], [-0.176, 2.607, 23.374], [8.58, -0.238, 25.392], [1.579, 1.196, 23.854], [6.828, 2.607, 23.371], [-0.58, 8.208, 16.33], [8.579, 5.008, 25.386], [-0.17, 5.332, 23.572], [-0.134, 6.826, 19.412], [-0.171, 7.858, 23.384], [8.592, 0.412, 19.851], [-0.171, 9.114, 24.967], [5.08, 6.45, 23.864], [5.078, 2.565, 25.325], [1.533, 6.422, 18.203], [7.339, 4.462, 20.179], [1.919, 3.786, 21.317], [3.33, 5.332, 23.567], [1.579, 7.82, 25.338], [1.553, 1.932, 13.725], [0.733, 6.069, 14.548], [7.444, 5.818, 15.473], [4.295, 9.898, 13.262], [4.637, 3.837, 20.745], [5.155, 9.213, 18.076], [6.833, 6.687, 20.644], [5.126, 3.249, 17.829], [5.179, 1.465, 21.762], [2.52, -0.108, 17.53], [8.024, 1.375, 15.764], [1.154, 2.715, 17.218], [2.364, 9.879, 14.286]]}, "run_times": ["melt and quench of 2 cells with the learned potential PET-MAD, 64 runs (157 atoms): 2,016 to 4,639 s each on 4 vCPUs (AMD EPYC, Intel Xeon).", "r²SCAN relaxation, 127 runs (157 atoms): 111 to 1,214 s each on 16 vCPUs (AMD EPYC, Intel Xeon).", "HSE06 single point, 4 runs (157 atoms): 427 to 659 s each on 16 vCPUs (AMD EPYC)."]}